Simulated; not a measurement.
{"formula": "Rh5Al2Si", "space_group": "Pbam", "property": "electric field gradients and quadrupole couplings", "method": {"name": "r²SCAN", "program": "dft", "known_error": "In our tests on 74 crystals, 83 quadrupole couplings of various elements lay typically 10% from the measured ones, and within 25% four times in five, though small ones can be far off."}, "notes": ["The gradients are for atoms at rest. Vzz is the tensor's principal value of largest size. A coupling is the size of eQVzz/h, for the isotope's tabulated quadrupole moment Q (Stone, IAEA, INDC(NDS)-0833, 2021). A site's number counts its element's sites in the structure's order."], "caution": "Some of these results are doubtful; see the notes after them.", "structure": {"cell": {"a": 5.225, "b": 10.015, "c": 4.053}, "sites": [["Rh", "2a", 0, 0, 0], ["Rh", "4g", 0.1319, 0.2743, 0], ["Rh", "4h", 0.1649, 0.6074, 0.5], ["Al", "4h", 0.1388, 0.8618, 0.5], ["Si", "2c", 0, 0.5, 0]], "relaxed_in": "r²SCAN", "starting_structure": "a calculated one from the Alexandria database"}, "values": {"sites": {"Rh1": {"Vzz_1e21_V_per_m2": 3.13, "asymmetry": 0.35}, "Rh2": {"Vzz_1e21_V_per_m2": 2.26, "asymmetry": 0.25}, "Rh3": {"Vzz_1e21_V_per_m2": 3.2, "asymmetry": 0.1}, "Al": {"Vzz_1e21_V_per_m2": 1.62, "asymmetry": 0.04, "Vzz_axis": "at 52° to its shortest bond (to Rh)", "isotope": "27Al", "quadrupole_coupling_size_MHz": 5.75, "highest_NQR_line_MHz": 1.72}, "Si": {"Vzz_1e21_V_per_m2": 2.44, "asymmetry": 0.63}}}, "ground_state": {"method": "r²SCAN", "program": "dft", "energy_above_hull_meV_per_atom": 0, "magnetic_order": "none"}, "notes_on_the_results": {"notes": ["Among the atoms of Al, Vzz lies along 2 different directions.", "By Löwdin's projections, Al's p orbital along the axis of Vzz holds 0.68 electrons, and the two across it 0.74 each on average. These counts move charge from anions to cations, so they compare only between sites with like neighbours, and to about 0.03 electron. In our tests an imbalance of under 0.2 electron followed the gradient poorly.", "At Rh1, Rh2, Rh3 and Si, a coarser mesh of k-points may change the gradient by up to a quarter, or by 0.04 × 10²¹ V/m² where it is small."]}, "run_times": {"this_property": ["r²SCAN single point with electric field gradients, 2 runs (16 atoms): 12 s (432 k-points) and 19 s (900 k-points) on 16 vCPUs (AMD EPYC).", "r²SCAN single point (16 atoms, 432 k-points): 20 s on 16 vCPUs (AMD EPYC).", "Together these used 14 vCPU-minutes."]}}